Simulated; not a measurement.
{"formula": "Bi25GaO39", "space_group": "P1", "property": "point defect", "of": {"defect": "Mg on Ga's site"}, "method": {"name": "DD-RSH-CAM supercell at one k-point, with the atoms held where r²SCAN left them after a search in PBEsol, and corrected for its size", "program": "VASP 6.6.1, with our DFT code for the band gap and the permittivities, and pydefect 0.10.1 for the correction", "known_error": "Four deep acceptors' levels were 0.4 to 1.2 eV deeper than measured."}, "notes": ["Charges from +3 to −1 were calculated, in a supercell of 130 atoms whose images lie 10.2 Å apart. There, at one mean-value k-point, away from Γ, VASP relaxed 16 defect structures with PBEsol, and then, with r²SCAN, the best at each charge that the defect held. A relaxation stops, often at its first step in the second functional, once it is predicted to gain under 4 meV more in the first or 8 meV in the second, and that gain is counted. One that runs out of steps may have up to 50 meV left. The size correction (after Kumagai and Oba) uses a static permittivity of 38 to 48 by axis.", "But for a few atoms, the crystal's cell is nearly 2 copies of a smaller one. The smaller cell's bands and phonon branches are folded into this one's zone, so a gap may be direct, or a state or mode lie at Γ, only by that folding.", "Only the nearest neighbours are listed, so longer bonds may be left out.", "In our tests on nine oxides of Zn, Cd or main-group metals, DD-RSH-CAM's gap was always wider than the measured one, by 0.7 eV on average. So this gap may be too wide, and levels may lie nearer one edge or both than is given.", "The remaining notes are on the crystal's structure and ground state.", "With spin–orbit coupling a gap in r²SCAN is usually too narrow, so it needn't be nearer the real one than the gap without."], "caution": "Some of these results are doubtful; see the notes after them.", "structure": {"cell": {"a": 8.879, "b": 8.917, "c": 14.404, "alpha": 90.49, "beta": 90.35, "gamma": 109.78}, "sites": [["Bi", "1a", 0, 0, 0], ["Bi", "1a", -0.0093, 0.3274, 0.5182], ["Bi", "1a", 0.0312, 0.6745, 0.6737], ["Bi", "1a", 0.094, 0.6238, 0.9245], ["Bi", "1a", 0.1637, 0.8296, 0.1884], ["Bi", "1a", 0.2048, 0.1954, 0.3286], ["Bi", "1a", 0.2458, 0.0747, 0.5759], ["Bi", "1a", 0.2575, 0.734, 0.435], ["Bi", "1a", 0.2844, 0.4213, 0.7579], ["Bi", "1a", 0.3459, 0.0473, 0.8391], ["Bi", "1a", 0.3502, 0.3806, 0.0089], ["Bi", "1a", 0.4443, 0.594, 0.237], ["Bi", "1a", 0.4908, 0.8289, 0.6709], ["Bi", "1a", 0.4948, 0.4823, 0.5016], ["Bi", "1a", 0.5032, 0.8379, 0.0175], ["Bi", "1a", 0.5411, 0.1866, 0.167], ["Bi", "1a", 0.593, 0.1214, 0.4161], ["Bi", "1a", 0.6543, 0.3284, 0.6891], ["Bi", "1a", 0.7102, 0.6765, 0.8521], ["Bi", "1a", 0.7547, 0.257, 0.9379], ["Bi", "1a", 0.7982, 0.9295, 0.247], ["Bi", "1a", 0.8206, 0.867, 0.5095], ["Bi", "1a", 0.8438, 0.5477, 0.3373], ["Bi", "1a", 0.9154, 0.0828, 0.7451], ["Bi", "1a", 0.9961, 0.3606, 0.1574], ["Ga", "1a", 0.7668, 0.6047, 0.0902], ["O", "1a", 0.0086, 0.1058, 0.2107], ["O", "1a", 0.0166, 0.6088, 0.4567], ["O", "1a", 0.09, 0.3192, 0.0326], ["O", "1a", 0.1558, 1.0021, 0.7067], ["O", "1a", 0.1846, 0.6669, 0.7815], ["O", "1a", 0.1971, 0.1494, 0.9042], ["O", "1a", 0.211, 0.6635, 0.2725], ["O", "1a", 0.2583, 0.7239, 0.5929], ["O", "1a", 0.2652, 0.8326, 0.9738], ["O", "1a", 0.274, 0.3154, 0.5927], ["O", "1a", 0.2945, 0.357, 0.2209], ["O", "1a", 0.3094, 0.035, 0.2794], ["O", "1a", 0.3195, 0.5284, 0.4202], ["O", "1a", 0.3334, 0.5278, 0.9015], ["O", "1a", 0.3853, 0.6059, 0.0924], ["O", "1a", 0.4484, 0.2858, 0.4044], ["O", "1a", 0.4572, 0.2952, 0.7886], ["O", "1a", 0.4773, 0.9274, 0.148], ["O", "1a", 0.4813, 0.0995, 0.604], ["O", "1a", 0.4893, 0.5909, 0.7082], ["O", "1a", 0.52, 0.1123, 0.9623], ["O", "1a", 0.5749, 0.8025, 0.537], ["O", "1a", 0.652, 0.5077, 0.1947], ["O", "1a", 0.6656, 0.5053, 0.9823], ["O", "1a", 0.6897, 0.6434, 0.404], ["O", "1a", 0.688, 0.1842, 0.2799], ["O", "1a", 0.7022, 0.1613, 0.7723], ["O", "1a", 0.7578, 0.3299, 0.4711], ["O", "1a", 0.7689, 0.2241, 0.0926], ["O", "1a", 0.7829, 0.819, 0.0941], ["O", "1a", 0.7695, 0.8501, 0.7222], ["O", "1a", 0.8127, 0.5292, 0.7844], ["O", "1a", 0.8247, 0.0418, 0.919], ["O", "1a", 0.8202, 0.0214, 0.4028], ["O", "1a", 0.8837, 0.0989, 0.5922], ["O", "1a", 0.9582, 0.7959, 0.2854], ["O", "1a", 0.9575, 0.7942, 0.9038], ["O", "1a", 0.9662, 0.4203, 0.6475], ["O", "1a", 0.972, 0.5912, 0.0987]], "relaxed_in": "r²SCAN", "starting_structure": "a calculated one from the Materials Project"}, "values": {"host_band_gap_eV": 4.05, "stable_charges": [2, -1], "further_charges_may_be_stable": true, "transition_levels": [{"charges": "+2/-1", "above_valence_band_eV": 1.34, "below_conduction_band_eV": 2.71}]}, "ground_state": {"method": "r²SCAN", "program": "our DFT code", "energy_above_hull_meV_per_atom": 3, "magnetic_order": "none"}, "notes_on_the_results": {"notes": ["VASP then ran DD-RSH-CAM on five of the defect's structures and on the perfect cell, with the atoms held. Those are the states that were stable in r²SCAN or might become so, and the hybrid hasn't tested any other charge. The valence-band top is the perfect cell's highest level, moved by r²SCAN's step from its k-point to the true top, and the gap of 4.0 eV is DD-RSH-CAM's by our DFT code. These values leave out spin–orbit coupling, which narrows the ground state's gap by 0.26 eV. DD-RSH-CAM's share of exact exchange falls from 100% at short range to 17% at long range, which is the inverse of the crystal's electronic permittivity, and is half way between at 0.4 Å.", "As the Fermi level rises through the gap, the defect's charge goes from +2 to −1. (+2/−1) lies 1.34 eV above the valence-band top and 2.71 eV below the conduction-band bottom. It takes more than one electron at once (negative U), and there the charge +1 lies 0.03 eV higher and 0 lies 0.37 eV higher.", "Counting from the valence-band top, the study from r²SCAN's energies, in HSE06's gap of 3.4 eV, has (+2/−1) at 0.64 eV. That puts (+2/−1) 2.78 eV below HSE06's conduction-band bottom.", "At a charge of −1, it has 4 O at 1.98 Å, where Ga had 4 O at 1.86 Å. At a charge of +2, with one unpaired electron and 88% of the atoms' spin on two O, it has 5 O at 1.93 to 2.11 Å, where Ga had 4 O at 1.86 Å, and lies 0.7 Å off the site, and one O atom has moved 1.3 Å off its site, and two O have formed a bond of 1.41 Å.", "At a charge of +2, DD-RSH-CAM leaves a force of 3.1 eV/Å, net of any in the perfect cell, on an atom, so that state might gain up to some tenths of an eV by relaxing.", "The remaining notes are on the crystal's structure and ground state.", "The ground state's band edges weren't searched for again with spin–orbit coupling, so its gap with that may be too wide.", "Without spin–orbit coupling, a wide gap in r²SCAN of an oxide of Bi is typically within about 10% of the measured edge of absorption."]}, "run_times": {"this_property": ["Our DFT code, r²SCAN DFPT permittivity and Born charges with their ground state (65 atoms, 18 k-points, further k-points of its own for the field's response): 10 s on one H100 GPU.", "Our DFT code, RPA@r²SCAN dielectric matrix at one q-point with its ground state (65 atoms, 1 k-point, 4,476 empty bands, 100 eV screening cutoff): 7.5 min on 16 vCPUs (AMD EPYC).", "Our DFT code, DD-RSH-CAM single point (65 atoms, 6 k-points): 8.8 min on 32 vCPUs (AMD EPYC).", "Our DFT code, DD-RSH-CAM's screened stand-in single point with band energies (65 atoms, 6 k-points, bands at 1 k-point): 14 min on 32 vCPUs (AMD EPYC).", "Our DFT code, r²SCAN single point (65 atoms, 12 k-points): 31 s on 16 vCPUs (AMD EPYC).", "Our DFT code, HSE06 single point with band energies (65 atoms, 6 k-points, bands at 1 k-point): 9.2 min on 32 vCPUs (AMD EPYC).", "Our DFT code, r²SCAN single point with band energies (65 atoms, 18 k-points, bands at 4 k-points): 32 s on 16 vCPUs (AMD EPYC).", "Our DFT code, r²SCAN DFPT Γ-point phonons, permittivity and Born charges with their ground state (65 atoms, 18 k-points, further k-points of its own for the field's response): 2.3 h on 16 vCPUs (AMD EPYC).", "pydefect, finite-size charge corrections, 23 runs: 2 to 10 s each on 4 vCPUs (AMD EPYC), summing to 76 s.", "Its runs, timed or not, include those on the perfect crystal, and the semilocal search for the defect's structures."]}}